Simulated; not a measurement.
{"series": "Selective deposition: a layer of APTES [(3-aminopropyl)triethoxysilane] on each surface", "what_changes": "the surface", "about": "These values are gathered from the members' own records, and the series may have further members that aren't given here. A pair of members is compared in the methods that have both. The methods disagree on it if two put it in opposite orders, each by more than any stated margin, and it's otherwise too close to tell if one is within that margin. Signs are counted likewise. A percentage is null where the mean size is within the margin. Agreement between methods doesn't show that they're right.", "quantities": [{"quantity": "the energy of adding the first molecule, in eV", "methods_and_checks": [{"for": ["amorphous Al₂O₃ with 7.2 OH per nm²", "amorphous HfO₂ with 6.7 OH per nm²", "amorphous SiO₂ with 4.1 OH per nm²", "amorphous Si₃N₄ with 4.3 NH₂ and 4.3 NH per nm²", "methylated amorphous SiO₂ (a model of SiOCH), with 2.8 Si–CH₃ and 1.4 OH per nm²"], "about": "Plane-wave PAW DFT on slabs in the DFT code, with no zero-point terms. Learned potentials proposed the packings, r²SCAN+rVV10 relaxed them, and any other method is a single point on those. Each energy is that of its own equation, and the full layer is by our own criterion. A lower packing may exist. This method's transition states missed our check against measurements: r²SCAN+rVV10 put 18 of 19, mostly of small molecules on silicon and metals, lower against the gas than experiments do, and was off by 0.38 eV on average (76% of their mean size, or 3.7 decades in a rate at 250 °C), and rev-vdW-DF2 by 0.30 eV (59%). A second check judged r²SCAN+rVV10's mean errors by pass marks that we fixed beforehand. Its measurements are mostly of small molecules, and its desorptions mostly of weakly bound ones, near 200 K. The 55 free-energy barriers to desorption from metals were 22% off, mostly too high, which passes, but is no better than guessing one value for all (rev-vdW-DF2 was 30% off, mostly too low, and misses). Without Au and Ag r²SCAN+rVV10's error is 32%, which would miss. The 31 on bare oxides and graphite were 18% off, which passes (rev-vdW-DF2 was 29% off, and misses). The 20 prefactors of desorption were 1.5 decades off, mostly too high, which only just passes, but is no better than guessing one value for all. The 16 free-energy barriers to a first reaction on metals were 26% off, mostly too low, which misses (rev-vdW-DF2 was 26% off, mostly too low, and misses). The 14 free-energy barriers to a layer's decomposition on metals were 51% off, mostly too high, which misses, and is no better than guessing one value for all (rev-vdW-DF2 was 50% off, and misses). The worst was four times too high, in a perfect layer that left its fragments no free site, and 3 more layers gave no value. The 10 chances that a precursor reacts at a collision were 4.2 decades off, too high in 8, which misses, and is no better than guessing one value for all (rev-vdW-DF2 was 4.0 decades off, too high in 8, and misses). About half of those references are our estimates from the dose that saturates a face, whereas the calculation is for its best site. The 12 chances that H₂ or CH₄ reacts at a collision with a metal were 1.6 decades off, too high in 12, which passes (rev-vdW-DF2 was 1.0 decades off, too high in 10, and passes). The 43 full layers' densities were 27% off, which misses. On metals the outcome was right for 42 of 43 molecules that react on heating, and 18 of 27 that leave whole, which misses. Another 5 of its slowest cases hadn't ended. No rate was checked for a precursor of Mo, Ru or Hf, on a native oxide, or for any precursor on a layer. These are calculated steps on ideal slabs, and no forecast of whether or where a film grows, even where the methods agree. A rule that we built on such steps called 22 of 50 published cases of selective deposition rightly (44%), where always saying “no selectivity” gets 25."}, {"for": ["bare Ru(0001)", "bare TiN(100)", "bare W(110)"], "about": "Plane-wave PAW DFT on slabs in the DFT code, with no zero-point terms. Learned potentials proposed the packings, r²SCAN+rVV10 relaxed them, and any other method is a single point on those. Each energy is that of its own equation, and the full layer is by our own criterion. A lower packing may exist. This method's transition states missed our check against measurements: r²SCAN+rVV10 put 18 of 19, mostly of small molecules on silicon and metals, lower against the gas than experiments do, and was off by 0.38 eV on average (76% of their mean size, or 3.7 decades in a rate at 250 °C), and rev-vdW-DF2 by 0.30 eV (59%). A second check judged r²SCAN+rVV10's mean errors by pass marks that we fixed beforehand. Its measurements are mostly of small molecules, and its desorptions mostly of weakly bound ones, near 200 K. The 55 free-energy barriers to desorption from metals were 22% off, mostly too high, which passes, but is no better than guessing one value for all (rev-vdW-DF2 was 30% off, mostly too low, and misses). Without Au and Ag r²SCAN+rVV10's error is 32%, which would miss. The 31 on bare oxides and graphite were 18% off, which passes (rev-vdW-DF2 was 29% off, and misses). The 20 prefactors of desorption were 1.5 decades off, mostly too high, which only just passes, but is no better than guessing one value for all. The 16 free-energy barriers to a first reaction on metals were 26% off, mostly too low, which misses (rev-vdW-DF2 was 26% off, mostly too low, and misses). The 14 free-energy barriers to a layer's decomposition on metals were 51% off, mostly too high, which misses, and is no better than guessing one value for all (rev-vdW-DF2 was 50% off, and misses). The worst was four times too high, in a perfect layer that left its fragments no free site, and 3 more layers gave no value. The 10 chances that a precursor reacts at a collision were 4.2 decades off, too high in 8, which misses, and is no better than guessing one value for all (rev-vdW-DF2 was 4.0 decades off, too high in 8, and misses). About half of those references are our estimates from the dose that saturates a face, whereas the calculation is for its best site. The 12 chances that H₂ or CH₄ reacts at a collision with a metal were 1.6 decades off, too high in 12, which passes (rev-vdW-DF2 was 1.0 decades off, too high in 10, and passes). The 43 full layers' densities were 27% off, which misses. On metals the outcome was right for 42 of 43 molecules that react on heating, and 18 of 27 that leave whole, which misses. Another 5 of its slowest cases hadn't ended. No rate was checked for a precursor of Mo, Ru or Hf, on a native oxide, or for any precursor on a layer. The agreement is also counted without RPBE, for lack of a dispersion term. These are calculated steps on ideal slabs, and no forecast of whether or where a film grows, even where the methods agree. A rule that we built on such steps called 22 of 50 published cases of selective deposition rightly (44%), where always saying “no selectivity” gets 25."}], "members": [{"member": "amorphous Al₂O₃ with 7.2 OH per nm²", "note": "APTES + H* → SiC₇H₁₈NO₂* + C₂H₆O, up to 0.9 per nm². Its own record lists a doubt.", "r²SCAN+rVV10": -2.16, "rev-vdW-DF2": -2.0, "optB88-vdW": -2.28, "HSE06-D3(BJ)": -2.26, "ωB97M-V": -2.23}, {"member": "amorphous HfO₂ with 6.7 OH per nm²", "note": "APTES + H* → SiC₇H₁₈NO₂* + C₂H₆O, up to 1.7 per nm².", "r²SCAN+rVV10": -1.89, "rev-vdW-DF2": -1.63, "optB88-vdW": -1.91, "HSE06-D3(BJ)": -2.07, "ωB97M-V": -1.96}, {"member": "amorphous SiO₂ with 4.1 OH per nm²", "note": "APTES + H* → SiC₇H₁₈NO₂* + C₂H₆O, up to 1.4 per nm².", "r²SCAN+rVV10": -1.39, "rev-vdW-DF2": -1.33, "optB88-vdW": -1.57, "HSE06-D3(BJ)": -1.52, "ωB97M-V": -1.33}, {"member": "amorphous Si₃N₄ with 4.3 NH₂ and 4.3 NH per nm²", "note": "APTES → SiC₉H₂₂NO₃* + H*, up to 1.7 per nm². Each opens a bond of the face's. Its own record lists a doubt.", "r²SCAN+rVV10": -1.66, "rev-vdW-DF2": -1.39, "optB88-vdW": -1.68, "HSE06-D3(BJ)": -1.72, "ωB97M-V": -1.71}, {"member": "bare Ru(0001)", "note": "APTES → SiC₉H₂₂NO₃* + ½ H₂ (scission of one of its C–H bonds), up to 1.3 per nm².", "r²SCAN+rVV10": -2.96, "rev-vdW-DF2": -2.45, "optB88-vdW": -2.49, "RPBE": 0.49}, {"member": "bare TiN(100)", "note": "APTES → APTES*, up to 1.1 per nm². Its own record lists a doubt.", "r²SCAN+rVV10": -3.1, "rev-vdW-DF2": -2.64, "optB88-vdW": -2.91, "RPBE": 0.5}, {"member": "bare W(110)", "note": "APTES → SiC₇H₁₈NO₂* + C₂H₅O*, up to 1.3 per nm².", "r²SCAN+rVV10": -4.26, "rev-vdW-DF2": -3.84, "optB88-vdW": -3.89, "RPBE": -1.05}, {"member": "methylated amorphous SiO₂ (a model of SiOCH), with 2.8 Si–CH₃ and 1.4 OH per nm²", "note": "APTES + H* → SiC₇H₁₈NO₂* + C₂H₆O, up to 0.7 per nm². Its own record lists a doubt.", "r²SCAN+rVV10": -0.94, "rev-vdW-DF2": -0.88, "optB88-vdW": -1.16, "HSE06-D3(BJ)": -1.1, "ωB97M-V": -1.01}], "agreement": {"margin": 0.03, "all methods but RPBE": {"on_each_member's_sign": {"agree": 8, "disagree": 0}, "on_each_pair's_order": {"agree": 28, "disagree": 0}}, "all methods": {"on_each_member's_sign": {"agree": 6, "disagree": 2}, "on_each_pair's_order": {"agree": 27, "disagree": 0, "too_close_to_tell": 1}}, "rev-vdW-DF2 against r²SCAN+rVV10": {"on_each_member's_sign": {"agree": 8, "disagree": 0}, "on_each_pair's_order": {"agree": 28, "disagree": 0}, "mean_difference": 0.275, "mean_absolute_difference_as_percent_of_the_mean_size": 12.0, "mean_absolute_difference_in_changes_between_members_as_percent_of_their_mean_size": 16.5}, "optB88-vdW against r²SCAN+rVV10": {"on_each_member's_sign": {"agree": 8, "disagree": 0}, "on_each_pair's_order": {"agree": 28, "disagree": 0}, "mean_difference": 0.0587, "mean_absolute_difference_as_percent_of_the_mean_size": 8.7, "mean_absolute_difference_in_changes_between_members_as_percent_of_their_mean_size": 23.7}, "HSE06-D3(BJ) against r²SCAN+rVV10": {"on_each_member's_sign": {"agree": 5, "disagree": 0}, "on_each_pair's_order": {"agree": 10, "disagree": 0}, "mean_difference": -0.126, "mean_absolute_difference_as_percent_of_the_mean_size": 7.8, "mean_absolute_difference_in_changes_between_members_as_percent_of_their_mean_size": 10.2}, "ωB97M-V against r²SCAN+rVV10": {"on_each_member's_sign": {"agree": 5, "disagree": 0}, "on_each_pair's_order": {"agree": 10, "disagree": 0}, "mean_difference": -0.04, "mean_absolute_difference_as_percent_of_the_mean_size": 4.0, "mean_absolute_difference_in_changes_between_members_as_percent_of_their_mean_size": 9.5}, "RPBE against r²SCAN+rVV10": {"on_each_member's_sign": {"agree": 1, "disagree": 2}, "on_each_pair's_order": {"agree": 2, "disagree": 0, "too_close_to_tell": 1}, "mean_difference": 3.42, "mean_absolute_difference_as_percent_of_the_mean_size": 99.4, "mean_absolute_difference_in_changes_between_members_as_percent_of_their_mean_size": 30.0}}}, {"quantity": "the mean energy of adding a molecule, up to the full layer, in eV", "methods_and_checks": [{"for": ["amorphous Al₂O₃ with 7.2 OH per nm²", "amorphous HfO₂ with 6.7 OH per nm²", "amorphous SiO₂ with 4.1 OH per nm²", "amorphous Si₃N₄ with 4.3 NH₂ and 4.3 NH per nm²", "methylated amorphous SiO₂ (a model of SiOCH), with 2.8 Si–CH₃ and 1.4 OH per nm²"], "about": "Plane-wave PAW DFT on slabs in the DFT code, with no zero-point terms. Learned potentials proposed the packings, r²SCAN+rVV10 relaxed them, and any other method is a single point on those. Each energy is that of its own equation, and the full layer is by our own criterion. A lower packing may exist. This method's transition states missed our check against measurements: r²SCAN+rVV10 put 18 of 19, mostly of small molecules on silicon and metals, lower against the gas than experiments do, and was off by 0.38 eV on average (76% of their mean size, or 3.7 decades in a rate at 250 °C), and rev-vdW-DF2 by 0.30 eV (59%). A second check judged r²SCAN+rVV10's mean errors by pass marks that we fixed beforehand. Its measurements are mostly of small molecules, and its desorptions mostly of weakly bound ones, near 200 K. The 55 free-energy barriers to desorption from metals were 22% off, mostly too high, which passes, but is no better than guessing one value for all (rev-vdW-DF2 was 30% off, mostly too low, and misses). Without Au and Ag r²SCAN+rVV10's error is 32%, which would miss. The 31 on bare oxides and graphite were 18% off, which passes (rev-vdW-DF2 was 29% off, and misses). The 20 prefactors of desorption were 1.5 decades off, mostly too high, which only just passes, but is no better than guessing one value for all. The 16 free-energy barriers to a first reaction on metals were 26% off, mostly too low, which misses (rev-vdW-DF2 was 26% off, mostly too low, and misses). The 14 free-energy barriers to a layer's decomposition on metals were 51% off, mostly too high, which misses, and is no better than guessing one value for all (rev-vdW-DF2 was 50% off, and misses). The worst was four times too high, in a perfect layer that left its fragments no free site, and 3 more layers gave no value. The 10 chances that a precursor reacts at a collision were 4.2 decades off, too high in 8, which misses, and is no better than guessing one value for all (rev-vdW-DF2 was 4.0 decades off, too high in 8, and misses). About half of those references are our estimates from the dose that saturates a face, whereas the calculation is for its best site. The 12 chances that H₂ or CH₄ reacts at a collision with a metal were 1.6 decades off, too high in 12, which passes (rev-vdW-DF2 was 1.0 decades off, too high in 10, and passes). The 43 full layers' densities were 27% off, which misses. On metals the outcome was right for 42 of 43 molecules that react on heating, and 18 of 27 that leave whole, which misses. Another 5 of its slowest cases hadn't ended. No rate was checked for a precursor of Mo, Ru or Hf, on a native oxide, or for any precursor on a layer. These are calculated steps on ideal slabs, and no forecast of whether or where a film grows, even where the methods agree. A rule that we built on such steps called 22 of 50 published cases of selective deposition rightly (44%), where always saying “no selectivity” gets 25."}, {"for": ["bare Ru(0001)", "bare TiN(100)", "bare W(110)"], "about": "Plane-wave PAW DFT on slabs in the DFT code, with no zero-point terms. Learned potentials proposed the packings, r²SCAN+rVV10 relaxed them, and any other method is a single point on those. Each energy is that of its own equation, and the full layer is by our own criterion. A lower packing may exist. This method's transition states missed our check against measurements: r²SCAN+rVV10 put 18 of 19, mostly of small molecules on silicon and metals, lower against the gas than experiments do, and was off by 0.38 eV on average (76% of their mean size, or 3.7 decades in a rate at 250 °C), and rev-vdW-DF2 by 0.30 eV (59%). A second check judged r²SCAN+rVV10's mean errors by pass marks that we fixed beforehand. Its measurements are mostly of small molecules, and its desorptions mostly of weakly bound ones, near 200 K. The 55 free-energy barriers to desorption from metals were 22% off, mostly too high, which passes, but is no better than guessing one value for all (rev-vdW-DF2 was 30% off, mostly too low, and misses). Without Au and Ag r²SCAN+rVV10's error is 32%, which would miss. The 31 on bare oxides and graphite were 18% off, which passes (rev-vdW-DF2 was 29% off, and misses). The 20 prefactors of desorption were 1.5 decades off, mostly too high, which only just passes, but is no better than guessing one value for all. The 16 free-energy barriers to a first reaction on metals were 26% off, mostly too low, which misses (rev-vdW-DF2 was 26% off, mostly too low, and misses). The 14 free-energy barriers to a layer's decomposition on metals were 51% off, mostly too high, which misses, and is no better than guessing one value for all (rev-vdW-DF2 was 50% off, and misses). The worst was four times too high, in a perfect layer that left its fragments no free site, and 3 more layers gave no value. The 10 chances that a precursor reacts at a collision were 4.2 decades off, too high in 8, which misses, and is no better than guessing one value for all (rev-vdW-DF2 was 4.0 decades off, too high in 8, and misses). About half of those references are our estimates from the dose that saturates a face, whereas the calculation is for its best site. The 12 chances that H₂ or CH₄ reacts at a collision with a metal were 1.6 decades off, too high in 12, which passes (rev-vdW-DF2 was 1.0 decades off, too high in 10, and passes). The 43 full layers' densities were 27% off, which misses. On metals the outcome was right for 42 of 43 molecules that react on heating, and 18 of 27 that leave whole, which misses. Another 5 of its slowest cases hadn't ended. No rate was checked for a precursor of Mo, Ru or Hf, on a native oxide, or for any precursor on a layer. The agreement is also counted without RPBE, for lack of a dispersion term. These are calculated steps on ideal slabs, and no forecast of whether or where a film grows, even where the methods agree. A rule that we built on such steps called 22 of 50 published cases of selective deposition rightly (44%), where always saying “no selectivity” gets 25."}], "members": [{"member": "amorphous Al₂O₃ with 7.2 OH per nm²", "note": "APTES + H* → SiC₇H₁₈NO₂* + C₂H₆O, up to 0.9 per nm². Its own record lists a doubt.", "r²SCAN+rVV10": -2.16, "rev-vdW-DF2": -2.0, "optB88-vdW": -2.28, "HSE06-D3(BJ)": -2.26, "ωB97M-V": -2.23}, {"member": "amorphous HfO₂ with 6.7 OH per nm²", "note": "APTES + H* → SiC₇H₁₈NO₂* + C₂H₆O, up to 1.7 per nm².", "r²SCAN+rVV10": -1.57, "rev-vdW-DF2": -1.33, "optB88-vdW": -1.66, "HSE06-D3(BJ)": -1.72, "ωB97M-V": -1.68}, {"member": "amorphous SiO₂ with 4.1 OH per nm²", "note": "APTES + H* → SiC₇H₁₈NO₂* + C₂H₆O, up to 1.4 per nm².", "r²SCAN+rVV10": -1.34, "rev-vdW-DF2": -1.26, "optB88-vdW": -1.58, "HSE06-D3(BJ)": -1.44, "ωB97M-V": -1.38}, {"member": "amorphous Si₃N₄ with 4.3 NH₂ and 4.3 NH per nm²", "note": "APTES → SiC₉H₂₂NO₃* + H*, up to 1.7 per nm². Each opens a bond of the face's. Its own record lists a doubt.", "r²SCAN+rVV10": -1.84, "rev-vdW-DF2": -1.63, "optB88-vdW": -2.03, "HSE06-D3(BJ)": -1.87, "ωB97M-V": -1.94}, {"member": "bare Ru(0001)", "note": "APTES → SiC₉H₂₂NO₃* + ½ H₂ (scission of one of its C–H bonds), up to 1.3 per nm².", "r²SCAN+rVV10": -2.6, "rev-vdW-DF2": -2.12, "optB88-vdW": -2.22, "RPBE": 1.07}, {"member": "bare TiN(100)", "note": "APTES → APTES*, up to 1.1 per nm². Its own record lists a doubt.", "r²SCAN+rVV10": -3.13, "rev-vdW-DF2": -2.64, "optB88-vdW": -2.98, "RPBE": 0.78}, {"member": "bare W(110)", "note": "APTES → SiC₇H₁₈NO₂* + C₂H₅O*, up to 1.3 per nm².", "r²SCAN+rVV10": -3.69, "rev-vdW-DF2": -3.26, "optB88-vdW": -3.33, "RPBE": 0.04}, {"member": "methylated amorphous SiO₂ (a model of SiOCH), with 2.8 Si–CH₃ and 1.4 OH per nm²", "note": "APTES + H* → SiC₇H₁₈NO₂* + C₂H₆O, up to 0.7 per nm². Its own record lists a doubt.", "r²SCAN+rVV10": -0.94, "rev-vdW-DF2": -0.88, "optB88-vdW": -1.16, "HSE06-D3(BJ)": -1.1, "ωB97M-V": -1.01}], "agreement": {"margin": 0.03, "all methods but RPBE": {"on_each_member's_sign": {"agree": 8, "disagree": 0}, "on_each_pair's_order": {"agree": 27, "disagree": 1}}, "all methods": {"on_each_member's_sign": {"agree": 5, "disagree": 3}, "on_each_pair's_order": {"agree": 27, "disagree": 1}}, "rev-vdW-DF2 against r²SCAN+rVV10": {"on_each_member's_sign": {"agree": 8, "disagree": 0}, "on_each_pair's_order": {"agree": 28, "disagree": 0}, "mean_difference": 0.269, "mean_absolute_difference_as_percent_of_the_mean_size": 12.4, "mean_absolute_difference_in_changes_between_members_as_percent_of_their_mean_size": 18.5}, "optB88-vdW against r²SCAN+rVV10": {"on_each_member's_sign": {"agree": 8, "disagree": 0}, "on_each_pair's_order": {"agree": 27, "disagree": 1}, "mean_difference": 0.00375, "mean_absolute_difference_as_percent_of_the_mean_size": 10.1, "mean_absolute_difference_in_changes_between_members_as_percent_of_their_mean_size": 26.2}, "HSE06-D3(BJ) against r²SCAN+rVV10": {"on_each_member's_sign": {"agree": 5, "disagree": 0}, "on_each_pair's_order": {"agree": 10, "disagree": 0}, "mean_difference": -0.108, "mean_absolute_difference_as_percent_of_the_mean_size": 6.9, "mean_absolute_difference_in_changes_between_members_as_percent_of_their_mean_size": 10.5}, "ωB97M-V against r²SCAN+rVV10": {"on_each_member's_sign": {"agree": 5, "disagree": 0}, "on_each_pair's_order": {"agree": 10, "disagree": 0}, "mean_difference": -0.078, "mean_absolute_difference_as_percent_of_the_mean_size": 5.0, "mean_absolute_difference_in_changes_between_members_as_percent_of_their_mean_size": 5.8}, "RPBE against r²SCAN+rVV10": {"on_each_member's_sign": {"agree": 0, "disagree": 3}, "on_each_pair's_order": {"agree": 3, "disagree": 0}, "mean_difference": 3.77, "mean_absolute_difference_as_percent_of_the_mean_size": 120.1, "mean_absolute_difference_in_changes_between_members_as_percent_of_their_mean_size": 22.0}}}]}